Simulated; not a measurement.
{"formula": "Ti3ZnO", "space_group": "Cmcm", "property": "vacancy", "of": {"defect": "Zn vacancy", "charge": 0}, "method": {"name": "r²SCAN supercell, relaxed in a fixed cell", "program": "dft", "known_error": "In 25 pure metals the vacancy's energy was 0.3 eV from the measured one on average and up to 1.1 eV off; no alloy or metallic compound was checked, and of magnetic compounds only two oxides, whose O vacancies were 0.3 and 0.9 eV too high."}, "notes": ["It is in a supercell of 50 atoms that repeats every 9.3 Å.", "In the compound the chemical potential of Zn is at most its element's, and wherever it is lower, the vacancy costs less by as much."], "caution": "Some of these results are doubtful; see the notes after them.", "structure": {"cell": {"a": 3.078, "b": 10.456, "c": 8.321}, "sites": [["Ti", "4c", 0, 0.0411, 0.25], ["Ti", "8f", 0, 0.3711, 0.0384], ["Zn", "4c", 0, 0.7488, 0.25], ["O", "4a", 0, 0, 0]], "relaxed_in": "r²SCAN", "starting_structure": "a calculated one from the Open Quantum Materials Database"}, "values": {"formation_energy_with_its_atom_put_in_its_element_eV": 2.32, "the_same_with_no_atom_moved_eV": 2.5, "element_as": "hcp Zn (space group P6_3/mmc)", "change_of_net_moment_muB": null}, "ground_state": {"method": "r²SCAN", "program": "dft", "energy_above_hull_meV_per_atom": 0, "magnetic_order": "none"}, "notes_on_the_results": {"notes": ["Relaxing moves the nearest atoms: 9 Ti by between 0.11 Å inwards and 0.10 Å outwards; 2 Zn by 0.10 Å outwards.", "A learned potential (PET-OMat) gave DFT its first guess, and found no other low minimum by pushing the atoms around this vacancy.", "It came out with a moment of 0.9 μB, which isn't settled, since r²SCAN gives false moments to some non-magnetic metals."]}, "run_times": {"this_property": ["The learned potential PET-OMat, relaxations of a supercell with a vacancy (49 atoms, 1 defect position): 47 s on 16 vCPUs (AMD EPYC).", "r²SCAN relaxation in a fixed cell, 2 runs (49 atoms, 3×3×3 k-mesh): 5 s (5 steps) and 7 s (spin-polarised, 3 steps) on one H100 GPU.", "r²SCAN relaxation in a fixed cell (50 atoms, 3×3×3 k-mesh, 5 steps): 51 s on 16 vCPUs (Intel Xeon).", "r²SCAN single point, 4 runs: from 25 s (10 atoms, 1,200 k-points) to 9.4 min (49 atoms, 240 k-points, spin-polarised) on 16 vCPUs, summing to 14 min.", "r²SCAN single point, 2 runs: 9 s (10 atoms, 135 k-points) and 5.3 min (49 atoms, 3×3×3 k-mesh, spin-polarised) on 4 vCPUs (Intel Xeon).", "Together these used 4.6 vCPU-hours and 12 s of an H100.", "Its runs, timed or not, include those on the perfect crystal, but not any shared ones behind its element's energy."]}}